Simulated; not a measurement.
{"formula": "LuSi", "space_group": "Cmcm", "property": "relaxed structure and ground state", "method": {"name": "PBE", "program": "VASP 6.6.1", "in_general": "The crystal is relaxed with density functional theory in VASP, a plane-wave PAW code, using PBE, a GGA functional, with spin. DFT starts from a learned potential's guess (PET-MAD or PET-OMat) where that lies near the starting structure, and from the starting structure too where the guess goes far. A few collinear magnetic orders are tried wherever a moment survives, and the relaxation keeps the starting symmetry unless such an order lowers it. All this is at 0 K, for perfectly ordered crystals, without zero-point energy, spin–orbit coupling, a Hubbard U or long-range dispersion forces. VASP gives the energies, forces and stresses, and our own optimiser moves the atoms and the cell, with the stress corrected for the finite cutoff."}, "structure": {"cell": {"a": 4.155, "b": 10.286, "c": 3.761}, "sites": [["Lu", "4c", 0, 0.1407, 0.25], ["Si", "4c", 0, 0.4212, 0.25]], "relaxed_in": "PBE", "starting_structure": "a calculated one from the Materials Project", "before_relaxation": {"space_group": "Cmcm", "cell": {"a": 4.155, "b": 10.261, "c": 3.744}, "sites": [["Lu", "4c", 0, 0.1407, 0.25], ["Si", "4c", 0, 0.4216, 0.25]]}}, "values": {"volume_Å3_per_atom": 20.09, "density_g_per_cm3": 8.39, "formation_energy_eV_per_atom": -0.787, "band_gap_eV": 0.0, "magnetic_order": "none"}, "notes_on_the_results": {"notes": ["Relaxed LuSi: space group Cmcm, 4 atoms in the primitive cell, 20.09 Å³ per atom, 8.39 g/cm³", "Neighbours: Lu has 7 Si (4 at 2.87, 1 at 2.89 and 2 at 3.07 Å) and 6 Lu (2 at 3.45 and 4 at 3.59 Å). Si has 2 Si at 2.48 Å (99° apart) and 7 Lu (4 at 2.87, 1 at 2.89 and 2 at 3.07 Å).", "Formation energy: −0.787 eV per atom, from hcp Lu (space group P6_3/mmc) and Si (space group Fd-3m).", "Magnetism: no moments. No lower state came from starting with parallel spins.", "Band gap (PBE): none, so it is a metal. The density of states at the Fermi level, averaged over about 0.1 eV, is 0.47 per eV per atom."]}, "run_times": {"this_calculation": ["VASP, PBE single point, 3 runs (4 atoms, light settings): from 12 s (270 k-points) to 28 s (270 k-points, spin-polarised) on 16 vCPUs (AMD EPYC), summing to 65 s.", "The learned potential PET-OMat, finite-difference Hessian to precondition DFT's relaxation, 2 runs (4 atoms): 10 to 12 s each on 4 vCPUs (AMD EPYC).", "VASP, PBE relaxation, 2 runs (4 atoms, 3 steps): 43 s (240 k-points) and 1.7 min (1,408 k-points) on 16 vCPUs (AMD EPYC).", "VASP, PBE single point with band energies (4 atoms, 576 k-points, bands at 250 k-points): 50 s on 16 vCPUs (AMD EPYC).", "Together these used 71 vCPU-minutes."]}}